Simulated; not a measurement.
{"formula": "KNbBr6", "space_group": "C2/c", "property": "relaxed structure and formation energy", "method": {"name": "r²SCAN+rVV10", "program": "dft"}, "notes": ["A learned potential took the relaxation's first steps, and DFT finished it. No distortion of lower symmetry was looked for, except any that an order of spins or orbitals brings, so the crystal may be unstable against one.", "The hull is built from a list of measured and predicted phases of these elements, in the same method. Most of those were relaxed by a learned potential and then loosely by DFT, which in a few left the potential's cell as it was.", "In our tests the cohesive energies of 22 transition metals missed by 0.4 eV per atom on average, and a compound carries its elements' errors in proportion.", "A label such as Br1 counts that element's sites, in the structure's order.", "The formation energy is relative to bcc K, bcc Nb and solid Br₂.", "The gap of a halide in r²SCAN+rVV10 is typically 25 to 35% too narrow, by our tests."], "structure": {"cell": {"a": 10.28, "b": 8.915, "c": 11.183, "beta": 93.73}, "sites": [["K", "4e", 0, 0.5192, 0.25], ["Nb", "4c", 0.25, 0.25, 0], ["Br", "8f", 0.0253, 0.1739, 0.9207], ["Br", "8f", 0.1831, 0.4762, 0.5039], ["Br", "8f", 0.1851, 0.2126, 0.2135]], "relaxed_in": "r²SCAN+rVV10", "before_relaxation": {"source": "a guess, made by putting other elements into another crystal's structure, and relaxing or resizing it with learned potentials", "space_group": "C2/c", "cell": {"a": 10.741, "b": 8.765, "c": 11.475, "beta": 94.17}, "sites": [["K", "4e", 0, 0.5093, 0.25], ["Nb", "4c", 0.25, 0.25, 0], ["Br", "8f", 0.0377, 0.17, 0.9145], ["Br", "8f", 0.1794, 0.4737, 0.5077], ["Br", "8f", 0.183, 0.2015, 0.205]]}}, "values": {"formation_energy_eV_per_atom": -1.263, "energy_above_hull_meV_per_atom": 0, "cohesive_energy_eV_per_atom": 3.34, "band_gap_eV": 1.66, "gap_is_direct": false, "least_direct_gap_eV": 1.68, "density_g_per_cm3": 3.97, "volume_Å3_per_atom": 31.96, "magnetic_order": "none", "dimensions_of_bonding": 3, "is_polar": false, "nearest_neighbours_Å": {"Nb–Br": 2.51, "K–Br": 3.32}, "neighbours": {"K": "10 Br at 3.32 to 3.67 Å", "Nb": "6 Br (2 at 2.51 and 4 at 2.54 Å) [NbBr₆ octahedron]", "Br1": "1 Nb at 2.51 Å and 1 K at 3.34 Å", "Br2": "1 Nb at 2.54 Å and 2 K at 3.32 and 3.43 Å", "Br3": "1 Nb at 2.54 Å and 2 K at 3.37 and 3.67 Å"}, "lowest_mixture_of_other_formulas": [{"formula": "KNb2Br11", "space_group": "P-1", "share_of_atoms": 0.875, "formation_energy_eV_per_atom": -1.156, "structure_is_by_analogy": true}, {"formula": "KBr", "space_group": "Fm-3m", "share_of_atoms": 0.125, "formation_energy_eV_per_atom": -1.979, "structure_is_from": "the Materials Project"}], "energy_above_that_mixture_meV_per_atom": -4}, "notes_on_the_results": {"notes": ["Another structure of this formula, one from Alexandria in space group C2/m, lies 25 meV per atom above the crystal.", "No moments survive from a start with parallel spins.", "The band gap is indirect, from a point near k = (0.11, 0, −0.15) to the zone-boundary point k = (1, 0, 0). The least direct gap lies at the zone-boundary point k = (1, 0, 0). Here k is in the reciprocal axes of the conventional cell."], "on_the_method": {"known_error": "On compounds with a large volume per atom in our tests, it missed measured formation enthalpies by 0.06 eV per atom and volumes by 1.7% on average. Its competing phases and elements may have used any of our builds. Put on one zero, their energies agreed within 0.13 meV per atom in nine of ten, but about one magnetic run in fifty ended in another state."}}, "run_times": {"relaxation_and_ground_state": ["The learned potential PET-MAD, first guess at the structure, which DFT may not use (16 atoms): 20 s on 4 vCPUs (AMD EPYC).", "r²SCAN+rVV10 single point (16 atoms, 18 k-points, spin-polarised): 26 s on 4 vCPUs (Intel Xeon).", "r²SCAN+rVV10 single point (16 atoms, 96 k-points): 14 s on 16 vCPUs (Intel Xeon).", "r²SCAN+rVV10 relaxation (16 atoms, 18 k-points, 6 steps): 10 s on 16 vCPUs (Intel Xeon).", "r²SCAN+rVV10 single point with band energies, 3 runs (16 atoms, 18 k-points): from 10 s (bands at 25 k-points) to 13 s (bands at 55 k-points) on 16 vCPUs (Intel Xeon), summing to 35 s.", "Together these used 19 vCPU-minutes."]}}